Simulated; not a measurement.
{"formula": "TaV4Ga3", "space_group": "Immm", "property": "plasma frequency and Fermi velocity", "method": {"name": "r²SCAN", "program": "The DFT code and BoltzTraP2 26.3.1", "known_error": "In our tests on 28 metals, its plasma frequencies missed the measured ones by 13% in the median and were mostly too high, most of all in the magnets Fe and FeSn, at 1.7 and 2.6 times the measured."}, "notes": ["BoltzTraP2 interpolated the bands from 2008 irreducible k-points. The sums over the Fermi surface are at 300 K, without spin–orbit coupling, averaged over magnetic domains. The plasma frequency is Drude's, unscreened. All electrons are taken to have one mean free path λ, which isn't calculated. Correlations that make electrons heavier are left out.", "These are the figures of the magnetic order that is given, and can change much with that order."], "caution": "The crystal's structure or ground state is in some doubt; see the notes after the results.", "structure": {"cell": {"a": 3.458, "b": 4.114, "c": 16.133}, "sites": [["Ta", "2a", 0, 0, 0], ["V", "4i", 0, 0, 0.2421], ["V", "4j", 0.5, 0, 0.127], ["Ga", "2c", 0.5, 0.5, 0], ["Ga", "4j", 0.5, 0, 0.3659]], "relaxed_in": "r²SCAN", "starting_structure": "a calculated one from the Alexandria database"}, "values": {"plasma_frequency_eV": 2.54, "rms_fermi_velocity_1e5_m_per_s": 2.52, "resistivity_times_mean_free_path_1e-16_ohm_m2": 21.4, "lowest_plasma_frequency_eV": 2.36, "highest_plasma_frequency_eV": 2.7, "resistivity_times_mean_free_path_along_best_axis_1e-16_ohm_m2": 19.3, "resistivity_times_mean_free_path_along_worst_axis_1e-16_ohm_m2": 23.9}, "ground_state": {"method": "r²SCAN", "program": "dft", "energy_above_hull_meV_per_atom": 89, "magnetic_order": "antiferromagnetic"}, "notes_on_the_results": {"notes": ["The plasma frequency is 2.70 eV along c, 2.56 along b and 2.36 along a, with a root mean square of 2.54. On their own k-mesh, these sums have 0.56 states per eV and atom at the Fermi level.", "The resistivity times λ is 19.3 × 10⁻¹⁶ Ω m² along c, 21.6 along b and 23.9 along a, with a harmonic mean of 21.4.", "The remaining notes are on the crystal's structure and ground state.", "Only some starts reach its moments, and DFT often gives such a metal moments that the real one lacks, so this one's may not be real."]}, "run_times": {"this_property": ["r²SCAN single point with band energies, 11 runs (16 atoms, 480 k-points, spin-polarised): from 52 s (bands at 104 k-points) to 1.8 min (bands at 320 k-points) on 16 vCPUs (AMD EPYC), summing to 15 min.", "BoltzTraP2, band interpolation and Boltzmann transport, 4 runs (16 atoms, 18 bands): from 3 s (104 irreducible k-points) to 28 s (2,008 irreducible k-points) on 4 vCPUs (AMD EPYC), summing to 41 s.", "Together these used 4.0 vCPU-hours."]}}